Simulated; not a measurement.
{"formula": "Au5Sb", "space_group": "P4/mmm", "property": "band gap", "method": {"name": "HSE06, without phonons or spin–orbit coupling, but for the values that name the coupling", "program": "dft", "known_error": "In our tests HSE06 closed several narrow gaps, of up to 0.3 eV, and an optical one of 0.75 eV. A zero can also be false where the real crystal has a lower symmetry."}, "values": {"band_gap_eV": 0.0, "band_gap_with_spin_orbit_eV": 0.0}, "structure": {"cell": {"a": 3.637, "c": 8.617}, "sites": [["Au", "1a", 0, 0, 0], ["Au", "2g", 0, 0, 0.3254], ["Au", "2h", 0.5, 0.5, 0.1624], ["Sb", "1d", 0.5, 0.5, 0.5]], "relaxed_in": "r²SCAN", "starting_structure": "a calculated one from the Alexandria database"}, "ground_state": {"method": "r²SCAN", "program": "dft", "energy_above_hull_meV_per_atom": 85, "band_gap_eV": 0.0, "band_gap_with_spin_orbit_eV": 0.0, "magnetic_order": "none"}, "notes_on_the_results": {"notes": ["When HSE06 is made self-consistent with spin–orbit coupling, there is still no gap."]}, "run_times": {"this_property": ["HSE06 single point with band energies (6 atoms, 128 k-points, bands at 3 k-points): 11 s on 16 vCPUs (Intel Xeon).", "r²SCAN+SOC single point with band energies (6 atoms, 256 k-points, with a search for the band edges over many further k-points): 9 s on 16 vCPUs (Intel Xeon).", "HSE06+SOC single point with band energies (6 atoms, 128 k-points, bands at 2 k-points): 54 s on 16 vCPUs (AMD EPYC).", "Together these used 20 vCPU-minutes."]}}